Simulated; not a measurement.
{"material": "amorphous Al₀.₇Be₀.₃O₁.₃₅ on 4H-SiC", "family": "amorphous insulators on GaN and silicon carbide", "design": {"channel": "4H-SiC", "host": "Al", "guest": "Be", "share": 0.3, "nitrogen": 0}, "what": "one cell of amorphous Al₀.₇Be₀.₃O₁.₃₅", "formula": "Al40Be17O77", "method": "Quenched from the melt with the learned potential PET-MAD, which also gave the vibrations, and relaxed with its cell in r²SCAN (our DFT code). The gap with vibrations is from one snapshot, so its difference from the gap at rest is noisy. A gap is at Γ. It passes over one filled level for every 20 anions, and up to as many empty ones that are spread over fewer than ten atoms. Our DFT code is version 0.2.0, and VASP is version 6.6.1, in our patched build r10. PET-MAD gives forces in two ways, as the gradient of its energy and by a quicker direct prediction, which needn't agree with it. This cell was quenched with the gradient, and the glasses in the method's own check against measurements with the direct forces. The optical permittivity is from r²SCAN in VASP.", "check_against_measurements": {"summary": "Barriers for holes were compared with 18 photoemission values from three groups, mostly of simple oxides on GaN. A change of insulator within one group's values was 0.63 eV off, against 1.03 eV for predicting no change, but among the metal oxides alone it was hardly better than predicting no change. Barriers for electrons failed the same check (1.6 eV off, no better than no change), and oxynitrides, the interface's own dipole and the other properties are unchecked.", "properties": {"barrier for holes": {"bar": "missed, with an error in a change of 0.63 eV, where 0.5 was allowed and predicting no change gives 1.03", "least_change_taken_as_resolved": "0.65 eV"}}, "failed": {"barrier for electrons": "an error in a change of 1.63 eV, against a bar of 0.50 and 1.60 for predicting no change"}}, "known_limit": "Against 12 measured cases on GaN and SiC, ten of this method's conduction edges were within about 0.8 eV, as often high as low. MgO's was about 3 eV too low, and that of an oxide of Al and Ti 1.5 eV too high. So a change in the barrier for electrons between insulators was no better than predicting none.", "caveats": ["By our own rule, a cell is partly crystallised if its cations' strongest Bragg peak is over half a perfect crystal's. Glassy ones have 0.15 to 0.4 of it, and some lie between.", "The hybrid's gaps of these glasses can miss those of real films by about 2 eV either way. Silica's is 9.9 eV against a measured 8.9 (Afanas'ev and Stesmans, 2000), and MgO's barriers on GaN are 2.3 eV for holes and 0.1 for electrons, against a measured 1.2 and 2.8 (Supardan and colleagues, 2019)."], "quench_ps": 14.7, "partly_crystallised": false, "density_g_cm3": 2.664, "optical_permittivity_zz": 2.559, "gap_ev": {"r2scan": 4.567, "hse06": 5.678, "dielectric_dependent_pbe0": 7.846, "dielectric_dependent_pbe0_with_vibrations": 7.578}, "cations": {"Al": {"anions_around": 4.325, "median_bond_angstrom": 1.788}, "Be": {"anions_around": 3.471, "median_bond_angstrom": 1.593}}, "largest_force_left_ev_angstrom": 0.024, "structure_from_learned_potential": {"lattice_angstrom": [[11.546, 0.0, 0.0], [0.0, 11.546, 0.0], [0.0, 0.0, 11.546]], "sites_fractional": [["O", 0.6656, 0.4833, 0.2887], ["Al", 0.9793, 0.861, 0.1102], ["O", 0.646, 0.0814, 0.1054], ["O", 0.8116, 0.6765, 0.4164], ["Al", 0.2724, 0.5982, 0.6324], ["O", 0.4964, 0.0556, 0.8725], ["Al", 0.6426, 0.9026, 0.4391], ["Al", 0.2411, 0.7799, 0.4783], ["Be", 0.0661, 0.7555, 0.6623], ["O", 0.1223, 0.0452, 0.7328], ["Be", 0.5209, 0.3305, 0.6398], ["O", 0.4342, 0.2113, 0.2255], ["O", 0.6876, 0.058, 0.7064], ["O", 0.842, 0.5187, 0.0893], ["Be", 0.3501, 0.188, 0.5232], ["O", 0.9807, 0.2054, 0.7978], ["Al", 0.1943, 0.9282, 0.2683], ["Be", 0.4565, 0.6969, 0.4603], ["Be", 0.6249, 0.7894, 0.6122], ["O", 0.1109, 0.7645, 0.797], ["Al", 0.7079, 0.5254, 0.6679], ["O", 0.3045, 0.9041, 0.5428], ["Al", 0.3534, 0.8635, 0.0594], ["O", 0.8897, 0.0597, 0.5968], ["Be", 0.9624, 0.2325, 0.9355], ["O", 0.9194, 0.8978, 0.3877], ["O", 0.8271, 0.2404, 0.4334], ["O", 0.8944, 0.3671, 0.9066], ["Al", 0.9575, 0.4811, 0.9951], ["O", 0.2955, 0.3508, 0.1203], ["O", 0.5079, 0.4202, 0.1572], ["O", 0.3311, 0.1149, 0.6377], ["Al", 0.8011, 0.0839, 0.0995], ["O", 0.7426, 0.8669, 0.5654], ["O", 0.4376, 0.6385, 0.192], ["Al", 0.9407, 0.1806, 0.5189], ["O", 0.342, 0.7199, 0.3817], ["Al", 0.2489, 0.9893, 0.6615], ["Al", 0.2445, 0.8079, 0.8576], ["O", 0.0809, 0.4473, 0.0625], ["Al", 0.5754, 0.1624, 0.4381], ["Be", 0.7535, 0.0149, 0.5921], ["O", 0.3919, 0.6851, 0.5854], ["Al", 0.8121, 0.8871, 0.9233], ["Al", 0.8244, 0.7954, 0.3194], ["Al", 0.9801, 0.9832, 0.7004], ["O", 0.394, 0.3157, 0.5831], ["O", 0.7108, 0.3052, 0.1221], ["O", 0.5865, 0.4416, 0.7063], ["O", 0.7777, 0.7406, 0.9622], ["O", 0.6729, 0.2308, 0.8589], ["Al", 0.4185, 0.8324, 0.6297], ["O", 0.3902, 0.4167, 0.3515], ["O", 0.5111, 0.8375, 0.0786], ["O", 0.9306, 0.6973, 0.6594], ["Al", 0.5608, 0.9778, 0.0337], ["O", 0.8703, 0.4717, 0.6977], ["Al", 0.917, 0.329, 0.7318], ["Be", 0.3798, 0.3372, 0.2362], ["Al", 0.8058, 0.6655, 0.0921], ["Al", 0.3506, 0.0548, 0.938], ["Al", 0.5, 0.5157, 0.2867], ["O", 0.8462, 0.1033, 0.2458], ["Al", 0.1329, 0.1852, 0.8264], ["O", 0.4293, 0.128, 0.4295], ["O", 0.5301, 0.8213, 0.5034], ["O", 0.2526, 0.0661, 0.3019], ["O", 0.0544, 0.7828, 0.0147], ["O", 0.1955, 0.2963, 0.7251], ["O", 0.1632, 0.6942, 0.5803], ["O", 0.8648, 0.9493, 0.0556], ["O", 0.6, 0.2676, 0.5448], ["Al", 0.6901, 0.5679, 0.414], ["Al", 0.891, 0.6007, 0.7723], ["O", 0.7931, 0.2641, 0.6664], ["O", 0.3242, 0.8818, 0.7481], ["Be", 0.0312, 0.8799, 0.4656], ["O", 0.74, 0.6084, 0.7972], ["Al", 0.958, 0.0252, 0.3081], ["O", 0.6634, 0.6282, 0.1282], ["O", 0.3031, 0.6106, 0.7775], ["O", 0.0538, 0.9581, 0.2053], ["O", 0.0327, 0.1114, 0.4109], ["O", 0.9778, 0.5995, 0.894], ["O", 0.6632, 0.4343, 0.9593], ["O", 0.2248, 0.2514, 0.4678], ["O", 0.0401, 0.8799, 0.5978], ["O", 0.4811, 0.2736, 0.7791], ["Al", 0.7577, 0.3039, 0.9705], ["O", 0.009, 0.3019, 0.587], ["Be", 0.047, 0.7161, 0.9058], ["O", 0.6416, 0.2029, 0.3078], ["Al", 0.1437, 0.3176, 0.0978], ["Al", 0.4198, 0.3719, 0.0398], ["O", 0.6632, 0.0452, 0.4809], ["O", 0.5402, 0.6047, 0.4108], ["O", 0.5517, 0.85, 0.7125], ["O", 0.6906, 0.8576, 0.3081], ["Al", 0.5355, 0.6899, 0.0832], ["O", 0.4119, 0.0168, 0.0717], ["O", 0.8543, 0.1806, 0.9999], ["O", 0.2403, 0.4675, 0.5522], ["O", 0.2861, 0.1641, 0.862], ["O", 0.8869, 0.7568, 0.1864], ["Be", 0.7731, 0.1928, 0.3186], ["Al", 0.159, 0.3374, 0.5832], ["Al", 0.1567, 0.1826, 0.346], ["O", 0.6672, 0.9354, 0.921], ["Al", 0.5596, 0.3984, 0.852], ["O", 0.503, 0.2482, 0.005], ["Al", 0.7408, 0.3187, 0.5325], ["Al", 0.8187, 0.7313, 0.5633], ["Al", 0.6841, 0.4619, 0.1302], ["O", 0.2583, 0.9323, 0.9526], ["O", 0.2876, 0.8326, 0.1941], ["O", 0.8939, 0.9195, 0.8047], ["Be", 0.3525, 0.7244, 0.252], ["Al", 0.5796, 0.2206, 0.1592], ["O", 0.0957, 0.2259, 0.9758], ["O", 0.5453, 0.6573, 0.9284], ["Al", 0.3395, 0.2376, 0.7315], ["O", 0.1391, 0.8528, 0.3903], ["Be", 0.3398, 0.3954, 0.4778], ["Be", 0.3779, 0.1235, 0.3056], ["Be", 0.6773, 0.666, 0.8955], ["O", 0.7315, 0.4672, 0.5218], ["Al", 0.5978, 0.9717, 0.7906], ["Be", 0.7206, 0.1809, 0.7439], ["O", 0.33, 0.7301, 0.966], ["Be", 0.5393, 0.1926, 0.8842], ["Al", 0.3994, 0.6116, 0.8903], ["O", 0.1089, 0.2553, 0.2302], ["O", 0.4273, 0.4609, 0.9173], ["O", 0.6833, 0.6649, 0.5986]]}, "structure_after_r2scan": {"lattice_angstrom": [[11.45, -0.198, 0.038], [-0.198, 11.63, -0.186], [0.038, -0.186, 11.54]], "sites_fractional": [["O", 0.6652, 0.4939, 0.2866], ["Al", 0.98, 0.864, 0.106], ["O", 0.6505, 0.0829, 0.1054], ["O", 0.8159, 0.6797, 0.4167], ["Al", 0.2674, 0.5968, 0.6309], ["O", 0.4974, 0.054, 0.8758], ["Al", 0.6419, 0.8981, 0.4373], ["Al", 0.2347, 0.7795, 0.4778], ["Be", 0.0612, 0.7509, 0.6601], ["O", 0.1228, 0.0416, 0.7291], ["Be", 0.5248, 0.3317, 0.6343], ["O", 0.4351, 0.2171, 0.2287], ["O", 0.6835, 0.0541, 0.7009], ["O", 0.8397, 0.5222, 0.085], ["Be", 0.3545, 0.188, 0.5227], ["O", 0.9825, 0.2046, 0.7989], ["Al", 0.1945, 0.9281, 0.2694], ["Be", 0.4524, 0.6963, 0.4628], ["Be", 0.6237, 0.788, 0.6104], ["O", 0.1099, 0.7654, 0.7944], ["Al", 0.7051, 0.5292, 0.6627], ["O", 0.3034, 0.9, 0.5489], ["Al", 0.3539, 0.8666, 0.0616], ["O", 0.8911, 0.0577, 0.5955], ["Be", 0.9649, 0.2346, 0.9365], ["O", 0.9168, 0.9008, 0.3827], ["O", 0.8324, 0.2409, 0.4368], ["O", 0.8961, 0.3666, 0.9051], ["Al", 0.9592, 0.4818, 0.9971], ["O", 0.296, 0.3509, 0.1228], ["O", 0.5101, 0.4325, 0.1506], ["O", 0.3381, 0.1161, 0.6372], ["Al", 0.8064, 0.0854, 0.0985], ["O", 0.7422, 0.8668, 0.5637], ["O", 0.4365, 0.6435, 0.1933], ["Al", 0.942, 0.1799, 0.5223], ["O", 0.3379, 0.719, 0.3838], ["Al", 0.2562, 0.9913, 0.6666], ["Al", 0.2378, 0.8209, 0.8635], ["O", 0.078, 0.4451, 0.0691], ["Al", 0.5812, 0.158, 0.4379], ["Be", 0.7535, 0.0127, 0.5891], ["O", 0.3898, 0.6839, 0.5892], ["Al", 0.8118, 0.8881, 0.9202], ["Al", 0.8232, 0.792, 0.3164], ["Al", 0.9781, 0.9805, 0.695], ["O", 0.398, 0.3167, 0.5827], ["O", 0.7054, 0.3116, 0.1203], ["O", 0.581, 0.4466, 0.7007], ["O", 0.7764, 0.7435, 0.9589], ["O", 0.6799, 0.2134, 0.8646], ["Al", 0.4165, 0.8301, 0.6345], ["O", 0.3899, 0.4185, 0.3505], ["O", 0.5115, 0.8385, 0.075], ["O", 0.927, 0.6903, 0.6627], ["Al", 0.5631, 0.9784, 0.0322], ["O", 0.8673, 0.4658, 0.6995], ["Al", 0.918, 0.3277, 0.7373], ["Be", 0.3742, 0.3362, 0.2384], ["Al", 0.8044, 0.6666, 0.0848], ["Al", 0.355, 0.0642, 0.9496], ["Al", 0.4992, 0.5216, 0.2848], ["O", 0.8494, 0.1037, 0.2457], ["Al", 0.1349, 0.1838, 0.827], ["O", 0.4328, 0.1255, 0.4278], ["O", 0.528, 0.8205, 0.5055], ["O", 0.2528, 0.0681, 0.3], ["O", 0.0581, 0.7876, 0.0102], ["O", 0.2023, 0.2923, 0.7281], ["O", 0.1594, 0.6908, 0.5781], ["O", 0.869, 0.9523, 0.0521], ["O", 0.6055, 0.2648, 0.546], ["Al", 0.6892, 0.5715, 0.4182], ["Al", 0.8888, 0.5957, 0.7744], ["O", 0.7947, 0.2592, 0.6679], ["O", 0.3249, 0.8863, 0.7538], ["Be", 0.0257, 0.8796, 0.4606], ["O", 0.7363, 0.6079, 0.7953], ["Al", 0.9581, 0.0259, 0.3066], ["O", 0.6606, 0.6292, 0.1194], ["O", 0.2948, 0.5933, 0.7758], ["O", 0.0561, 0.9589, 0.2051], ["O", 0.0336, 0.1121, 0.4121], ["O", 0.9784, 0.597, 0.895], ["O", 0.6603, 0.4283, 0.9515], ["O", 0.2296, 0.2483, 0.4692], ["O", 0.0242, 0.8693, 0.5919], ["O", 0.4884, 0.2751, 0.7831], ["Al", 0.756, 0.3028, 0.9703], ["O", 0.0134, 0.3007, 0.5931], ["Be", 0.0479, 0.7149, 0.9031], ["O", 0.6462, 0.2017, 0.3078], ["Al", 0.1422, 0.3189, 0.1018], ["Al", 0.4208, 0.3707, 0.0397], ["O", 0.6671, 0.0419, 0.4753], ["O", 0.5379, 0.6069, 0.4133], ["O", 0.5518, 0.8445, 0.7155], ["O", 0.6872, 0.8467, 0.3065], ["Al", 0.5333, 0.6921, 0.0823], ["O", 0.4177, 0.0184, 0.0792], ["O", 0.8586, 0.1881, 0.0075], ["O", 0.2414, 0.4638, 0.5515], ["O", 0.2887, 0.1603, 0.8623], ["O", 0.8861, 0.7602, 0.1804], ["Be", 0.778, 0.1916, 0.3212], ["Al", 0.1649, 0.3336, 0.588], ["Al", 0.1581, 0.1828, 0.346], ["O", 0.6682, 0.9359, 0.9195], ["Al", 0.5519, 0.4126, 0.8466], ["O", 0.4962, 0.242, 0.0086], ["Al", 0.748, 0.3209, 0.5372], ["Al", 0.8234, 0.7364, 0.5648], ["Al", 0.6776, 0.4655, 0.1284], ["O", 0.2577, 0.9405, 0.9625], ["O", 0.2895, 0.8331, 0.1971], ["O", 0.8916, 0.9197, 0.8004], ["Be", 0.3509, 0.7266, 0.2544], ["Al", 0.5811, 0.2182, 0.1608], ["O", 0.0984, 0.2277, 0.9763], ["O", 0.5383, 0.6556, 0.9256], ["Al", 0.3454, 0.2368, 0.7354], ["O", 0.1377, 0.8537, 0.3902], ["Be", 0.3422, 0.3948, 0.4777], ["Be", 0.3807, 0.1246, 0.3049], ["Be", 0.672, 0.6687, 0.8921], ["O", 0.7316, 0.4671, 0.5188], ["Al", 0.5976, 0.9708, 0.7914], ["Be", 0.7218, 0.1749, 0.7442], ["O", 0.3236, 0.7363, 0.9603], ["Be", 0.544, 0.1936, 0.8869], ["Al", 0.3873, 0.6108, 0.8899], ["O", 0.111, 0.2546, 0.2329], ["O", 0.4199, 0.4607, 0.9192], ["O", 0.6838, 0.6654, 0.5946]]}, "run_times": ["r²SCAN and HSE06 on the channel's crystal in our DFT code (8 atoms): 8 s on 16 vCPUs (Intel Xeon).", "melt and quench of the insulator on the channel with PET-MAD, 10 runs (300 atoms): 717 to 1,975 s each on 16 vCPUs (AMD EPYC, Intel Xeon).", "r²SCAN relaxation of the stack in our DFT code, 10 runs (396 atoms): 125 to 589 s each on 16 vCPUs (AMD EPYC, Intel Xeon).", "melt, quench and vibrations of the glass with PET-MAD, on its energy's gradient, 6 runs (134 atoms): 3,605 to 5,161 s each on 4 vCPUs (AMD EPYC).", "r²SCAN relaxation of the glass in our DFT code, 6 runs (134 atoms): 133 to 531 s each on 16 vCPUs (AMD EPYC, Intel Xeon).", "levels of the glass in our DFT code, once with HSE06 and twice with dielectric-dependent PBE0, 6 runs (134 atoms): 140 to 253 s each on 16 vCPUs (AMD EPYC)."]}